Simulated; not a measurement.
{"formula": "Y3RuAl3Ge2", "space_group": "P-62m", "property": "Bader charges", "method": {"name": "r²SCAN, with Bader's analysis of the density", "program": "our DFT code", "known_error": "In our tests on over 100 crystals, our DFT code's and VASP's mean charges of an element differed by 0.01 e in the median, and by about 0.3 e at most, in perchlorates, where our DFT code's match a calculation with all the electrons."}, "notes": ["A Bader charge is not an oxidation state: in a salt it's usually smaller, and in an alloy it also counts how the atoms share the space.", "Our own script averages the atoms' charges, and gives any maximum of the density on a bond between two like atoms of a non-metal or metalloid to those atoms.", "Electrons between the atoms, as in an electride, count as an atom's unless the density has a maximum there."], "structure": {"cell": {"a": 6.967, "c": 4.237}, "sites": [["Y", "3f", 0.417, 0, 0], ["Ru", "1a", 0, 0, 0], ["Al", "3g", 0.7749, 0, 0.5], ["Ge", "2d", "1/3", "2/3", 0.5]], "relaxed_in": "r²SCAN", "starting_structure": "a calculated one from the Alexandria database"}, "values": {"mean_charges_e": {"Y": 1.62, "Ru": -3.64, "Al": 1.07, "Ge": -2.22}, "mean_basin_volumes_Å3": {"Y": 15.6, "Ru": 34.2, "Al": 12.1, "Ge": 30.4}}, "ground_state": {"method": "r²SCAN", "program": "our DFT code", "energy_above_hull_meV_per_atom": 0, "magnetic_order": "none"}, "run_times": {"this_property": ["Our DFT code, r²SCAN single point with Bader charges (9 atoms, 588 k-points): 21 s on 4 vCPUs (AMD EPYC)."]}}